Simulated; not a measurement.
{"formula": "Rb3LiTc2O8", "space_group": "P-3m1", "property": "relaxed structure and formation energy", "method": {"name": "r²SCAN", "program": "dft", "known_error": "On oxides and halides in our tests, it missed measured formation enthalpies by 0.07 eV per atom and volumes by 1% on average. Its competing phases and elements may have used any of our builds. Put on one zero, their energies agreed within 0.13 meV per atom in nine of ten, but about one magnetic run in fifty ended in another state."}, "notes": ["A learned potential took the relaxation's first steps, and DFT finished it. No distortion of lower symmetry was looked for, except any that an order of spins or orbitals brings, so the crystal may be unstable against one.", "The hull is built from a list of measured and predicted phases of these elements, in the same method. Most of those were relaxed by a learned potential and then loosely by DFT, which in a few left the potential's cell as it was.", "In our tests the cohesive energies of 22 transition metals missed by 0.4 eV per atom on average, and a compound carries its elements' errors in proportion.", "The density takes Tc's mass number as 98.", "A label such as Rb1 counts that element's sites, in the structure's order.", "The formation energy is relative to bcc Rb, bcc Li, hcp Tc and O₂ molecules.", "Our list of phases has no other structure of this formula, so none was compared.", "Technetium has no stable isotope, so this crystal is radioactive.", "Its gap is called direct or indirect in the zone of the magnetic cell, which is twice as large as the crystal's primitive cell and folds its bands.", "r²SCAN can choose the wrong magnetic order, or give one to a crystal that really has none."], "caution": "Some of these results are doubtful; see the notes after them.", "structure": {"cell": {"a": 5.965, "c": 7.815}, "sites": [["Rb", "1a", 0, 0, 0], ["Rb", "2d", "1/3", "2/3", 0.3412], ["Li", "1b", 0, 0, 0.5], ["Tc", "2d", "1/3", "2/3", 0.7689], ["O", "2d", "1/3", "2/3", 0.9919], ["O", "6i", 0.1739, 0.8261, 0.6837]], "relaxed_in": "r²SCAN", "before_relaxation": {"source": "a calculated one from the Alexandria database", "space_group": "P-3m1", "cell": {"a": 6.083, "c": 7.954}, "sites": [["Rb", "1a", 0, 0, 0], ["Rb", "2d", "1/3", "2/3", 0.3345], ["Li", "1b", 0, 0, 0.5], ["Tc", "2d", "1/3", "2/3", 0.7641], ["O", "2d", "1/3", "2/3", 0.9869], ["O", "6i", 0.1742, 0.8258, 0.6805]]}}, "values": {"formation_energy_eV_per_atom": -1.825, "energy_above_hull_meV_per_atom": 51, "cohesive_energy_eV_per_atom": 4.62, "band_gap_eV": 0.31, "gap_is_direct": false, "least_direct_gap_eV": 0.33, "density_g_per_cm3": 4.05, "volume_Å3_per_atom": 17.2, "magnetic_order": "antiferromagnetic", "kind_of_order_is_decided_in_this_method": false, "net_moment_μB_per_formula_unit": 0.0, "dimensions_of_bonding": 3, "is_polar": false, "nearest_neighbours_Å": {"Tc–O": 1.74, "Li–O": 2.3, "Rb–O": 2.73}, "neighbours": {"Rb1": "12 O (6 at 3.06 and 6 at 3.44 Å)", "Rb2": "10 O (1 at 2.73, 6 at 2.99 and 3 at 3.14 Å)", "Li": "6 O at 2.30 Å [LiO₆ octahedron, angles 85 to 95°]", "Tc": "4 O (1 at 1.74 and 3 at 1.78 Å) [TcO₄ tetrahedron]", "O1": "1 Tc at 1.74 Å and 4 Rb (1 at 2.73 and 3 at 3.44 Å)", "O2": "1 Tc at 1.78 Å, 1 Li at 2.30 Å and 4 Rb (2 at 2.99, 1 at 3.06 and 1 at 3.14 Å)"}, "shortest_distances_of_other_pairs_Å": {"Rb–Tc": 3.34, "Rb–Li": 3.66}, "lowest_mixture_of_other_formulas": [{"formula": "Rb3Tc2O8", "space_group": "R-3m", "share_of_atoms": 0.557, "formation_energy_eV_per_atom": -1.867, "structure_is_from": "Alexandria"}, {"formula": "Rb6Tc2O9", "space_group": "C2/c", "share_of_atoms": 0.243, "formation_energy_eV_per_atom": -1.781, "structure_is_by_analogy": true}, {"formula": "Li3TcO4", "space_group": "Pmmn", "share_of_atoms": 0.114, "formation_energy_eV_per_atom": -2.018, "structure_is_from": "OQMD"}, {"formula": "Li2TcO3", "space_group": "C2/m", "share_of_atoms": 0.086, "formation_energy_eV_per_atom": -2.017, "structure_is_from": "our own calculations"}], "energy_above_that_mixture_meV_per_atom": 51}, "notes_on_the_results": {"notes": ["Through its 6 O, Li shares corners with 6 Tc. Through its 4 O, Tc shares corners with 3 Li. That count leaves out Rb.", "The magnetic order is undecided, since the lowest states are too close to rank with confidence.", "A distortion to a lower symmetry strains the crystal by up to 1.2% and shifts atoms by up to 0.10 Å, which is averaged out in the structure that is given.", "Without a U, the gap in r²SCAN of a compound with moments on an open d shell can be several times too narrow."]}, "run_times": {"relaxation_and_ground_state": ["The learned potential PET-MAD, first guess at the structure, which DFT may not use (14 atoms): 10 s on 4 vCPUs (Intel Xeon).", "r²SCAN single point, 5 runs (14 atoms): from 9 s (36 k-points, spin-polarised) to 22 s (144 k-points, spin-polarised, light settings) on 4 vCPUs (Intel Xeon), summing to 72 s.", "r²SCAN single point, 20 runs (spin-polarised): from 7 s (14 atoms, 144 k-points, light settings) to 51 s (28 atoms, 72 k-points, light settings) on 16 vCPUs (Intel Xeon), summing to 7.0 min.", "r²SCAN relaxation, 9 runs (spin-polarised): from 13 s (14 atoms, 144 k-points, 6 steps) to 3.1 min (28 atoms, 80 k-points, 10 steps) on 16 vCPUs (Intel Xeon), summing to 7.8 min.", "r²SCAN single point with band energies, 3 runs (28 atoms, 98 k-points, spin-polarised): from 32 s (bands at 15 k-points) to 92 s (bands at 105 k-points) on 16 vCPUs (Intel Xeon), summing to 3.4 min.", "Together these used 4.9 vCPU-hours."]}}